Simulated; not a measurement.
{"title": "Selective deposition: binding and first reactions of MoF₆ [molybdenum hexafluoride] on amorphous TiO₂ with 4.1 OH per nm²", "notation": "A star marks what is bound to the surface.", "series": [{"series": "Selective deposition: MoF₆ [molybdenum hexafluoride] on each surface", "what_changes": "the surface"}, {"series": "Selective deposition: each precursor on amorphous TiO₂ with 4.1 OH per nm²", "what_changes": "the precursor"}], "method": {"slab": "The slab is a free film of fixed area, which a learned potential quenched from the melt and r²SCAN+rVV10 relaxed. Its lower part is held, and its back is bare. r²SCAN+rVV10 chose the places of three split water molecules on top, and found none of the potential's annealed forms lower. For this record DFT relaxed all but the 47 held atoms of the slab's 117 (Ti₃₆H₆O₇₅), in a periodic cell of 13.00 by 13.00 Å at 120° (1.46 nm²) that is 30 Å high.", "dft": "Plane-wave PAW DFT, with a cutoff of 570 eV (around which the plane waves fade out), the Γ point alone, Gaussian smearing of 0.01 eV and a dipole correction. Each gas is one molecule in a box, at the same cutoff. Structures were converged on r²SCAN+rVV10's own forces, to 0.03 eV/Å unless a doubt says otherwise, by our optimiser, in which a learned potential only chooses the next point. Each energy is then a single point with a search for lower electronic states, magnetic ones included. The values in HSE06-D3(BJ), optB88-vdW, rev-vdW-DF2 and ωB97M-V are such single points on r²SCAN+rVV10's structures, and not those methods' own minima or saddles.", "search_for_poses": "Poses of the whole molecule were proposed by the learned potential PET-MAD-S 1.6.0 and another learned potential, from 240 starts and by brief heating. DFT relaxed 7 of the lowest. The bound state is the lowest that stayed whole, of those and of the reactions' own starts, and a lower one may exist.", "search_for_reactions": "The sorts of reaction were chosen by rule, from the molecule's groups and the face's sites. Each was searched with the potential PET-MAD (PET-MAD-S 1.6, learned from r²SCAN without spin), with D3(BJ) added, from many docked starts at a few sites of each kind and from the lowest poses, by climbing from half-made bonds and by driving them. A second search with a learned potential proposed further paths. DFT followed the likeliest paths of the likeliest sorts, going by their tops and by how firmly their products are held. A product is its own path's, and a lower one may lie at another site. A saddle has a negative curvature in DFT, and was followed down on both sides. No barrier was searched for between the gas, the bound state and a path's own start. A lower path, or another reaction altogether, may exist.", "warnings": "The optimiser's points go through the program's interface for dynamics, which can warn of a trajectory's energy whenever the search jumps to an unrelated structure. A real change of electronic state at a given structure shows against its single point, and is then listed as a doubt.", "states": "All of these are r²SCAN+rVV10's, unless a key names another method. An atom's number is its place in the cell, and a bonded neighbour is any atom within about 1.3 times the sum of the covalent radii, which at a saddle can be a mere contact. Energies count from the surface before the step, with any arriving gas far away. An imaginary wavenumber is from DFT's curvature along a direction that the optimiser's model gave, so its size is a lower limit. A slab's gap and edges are those of the whole thin slab at its k-points, surface states and underside included, so they aren't the material's own. Where a molecule has no bound empty level, its LUMO is a state of its box. The dipole is the whole cell's, and is positive where its positive end is on top. Positions are those of the molecule and the atoms that hold it, with the vacuum along +z."}, "known_errors": ["This method's transition states missed our check against measurements: r²SCAN+rVV10 put 18 of 19, mostly of small molecules on silicon and metals, lower against the gas than experiments do, and was off by 0.38 eV on average (76% of their mean size, or 3.7 decades in a rate at 250 °C), and rev-vdW-DF2 by 0.30 eV (59%). A second check judged r²SCAN+rVV10's mean errors by pass marks that we fixed beforehand. Its measurements are mostly of small molecules, and its desorptions mostly of weakly bound ones, near 200 K. The 55 free-energy barriers to desorption from metals were 22% off, mostly too high, which passes, but is no better than guessing one value for all (rev-vdW-DF2 was 30% off, mostly too low, and misses). Without Au and Ag r²SCAN+rVV10's error is 32%, which would miss. The 31 on bare oxides and graphite were 18% off, which passes (rev-vdW-DF2 was 29% off, and misses). The 20 prefactors of desorption were 1.5 decades off, mostly too high, which only just passes, but is no better than guessing one value for all. The 16 free-energy barriers to a first reaction on metals were 26% off, mostly too low, which misses (rev-vdW-DF2 was 26% off, mostly too low, and misses). The 14 free-energy barriers to a layer's decomposition on metals were 51% off, mostly too high, which misses, and is no better than guessing one value for all (rev-vdW-DF2 was 50% off, and misses). The worst was four times too high, in a perfect layer that left its fragments no free site, and 3 more layers gave no value. The 10 chances that a precursor reacts at a collision were 4.2 decades off, too high in 8, which misses, and is no better than guessing one value for all (rev-vdW-DF2 was 4.0 decades off, too high in 8, and misses). About half of those references are our estimates from the dose that saturates a face, whereas the calculation is for its best site. The 12 chances that H₂ or CH₄ reacts at a collision with a metal were 1.6 decades off, too high in 12, which passes (rev-vdW-DF2 was 1.0 decades off, too high in 10, and passes). The 43 full layers' densities were 27% off, which misses. On metals the outcome was right for 42 of 43 molecules that react on heating, and 18 of 27 that leave whole, which misses. Another 5 of its slowest cases hadn't ended. No rate was checked for a precursor of Mo, Ru or Hf, on a native oxide, or for any precursor on a layer.", "In r²SCAN+rVV10, 39 bound states moved by 0.02 eV on average (1% of the binding), and by 0.2 eV at most. The tops of 34 fastest reactions moved by 0.11 eV (11% of the barrier): four were lower by 0.1 to 0.5 eV, and three were higher, the worst by 0.8 and 1.2 eV. Once a slower reaction's top fell by 0.5 eV, which made it the fastest. Both searches share their potentials and their rules for sites, so they can miss the same path.", "Outside the rates, energies are electronic ones, extrapolated to no smearing, with no zero-point, thermal or entropy terms and no spin–orbit coupling. They hold for this slab and coverage, and the slab's size wasn't varied for this case.", "The face is one ideal slab, without steps, defects or impurities other than any that its description names, and it carries one such molecule in each cell.", "These are calculated steps on ideal slabs, and no forecast of whether or where a film grows, even where the methods agree. A rule that we built on such steps called 22 of 50 published cases of selective deposition rightly (44%), where always saying “no selectivity” gets 25."], "binding": {"value": {"quantity": "adsorption energy, which is negative where it binds. With its sign turned it's the barrier to desorption, if none lies in the way of adsorption", "eV": {"r²SCAN+rVV10": -1.05, "HSE06-D3(BJ)": -0.86, "optB88-vdW": -0.77, "rev-vdW-DF2": -0.62, "ωB97M-V": -0.97}, "agreement": "The slab's 5 methods with dispersion agree on the sign, and span 0.43 eV, or 41% of r²SCAN+rVV10's value."}, "relaxed_poses_above_the_lowest_in_r²SCAN+rVV10_eV": "0.00 (it reacted), 0.01, 0.05, 0.26, 0.50, 0.50, 0.52. These are the relaxations' own energies, before any search for a lower magnetic state.", "held_by": "1 bond between its Mo and the face's O, 2 bonds between its F and the face's Ti and 1 hydrogen bond between its F and the face's H", "shortest_distances_Å": {"its Mo to the face's O": 2.06, "its F to the face's Ti": 2.13, "its F to the face's H": 2.12}, "its_most_stretched_bond": "Mo–F, by 9%", "states": {"the surface alone": {"bonded_neighbours_Å": {"Ti100": "O11 1.80, O115 1.81, O89 1.87, O71 1.91, O50 2.20", "O115": "H116 0.96, Ti100 1.81"}, "bader_charges_e": {"Ti100": 2.33, "O115": -1.13}, "gap_eV": {"r²SCAN+rVV10": 3.22, "HSE06-D3(BJ)": 4.4}, "band_edges_from_the_vacuum_eV": {"r²SCAN+rVV10": {"highest_filled": -7.82, "lowest_empty": -4.6}, "HSE06-D3(BJ)": {"highest_filled": -8.55, "lowest_empty": -4.15}}, "dipole_e_Å": 0.3}, "the free molecule": {"bonded_neighbours_Å": {"Mo118": "F123 1.83, F124 1.83, F120 1.83, F122 1.83, F121 1.83, F119 1.83", "F121": "Mo118 1.83"}, "bader_charges_e": {"Mo118": 3.25, "F121": -0.54}, "homo_lumo_gap_eV": {"r²SCAN+rVV10": 4.87, "HSE06-D3(BJ)": 6.23}}, "the bound molecule": {"bonded_neighbours_Å": {"Ti100": "O11 1.78, O89 1.87, O71 1.89, O115 2.03, O50 2.07, F121 2.13", "O115": "H116 0.97, Ti100 2.03, Mo118 2.06", "Mo118": "F123 1.82, F119 1.83, F122 1.84, F124 1.85, F120 1.93, F121 2.00, O115 2.06", "F121": "Mo118 2.00, Ti100 2.13"}, "bader_charges_e": {"Ti100": 2.37, "O115": -1.14, "Mo118": 3.18, "F121": -0.66, "sum over the atoms from the gas": -0.23}, "gap_eV": {"r²SCAN+rVV10": 2.04, "HSE06-D3(BJ)": 2.97}, "dipole_e_Å": 0.0}}, "vibrations": {"method": "r²SCAN+rVV10, harmonic, with imaginary wavenumbers written as negative", "moving_atoms": "HF6MoO", "zero_point_energy_less_the_reactants_eV": 0.1, "wavenumbers_per_cm": [3773, 982, 722, 710, 688, 641, 567, 516, 489, 454, 427, 392, 382, 368, 354, 327, 312, 289, 261, 175, 156, 118, 105, 82, 71, 46, 17]}, "positions_Å": "O11 -1.12 9.12 13.99; Ti28 2.66 10.03 15.71; O50 0.48 6.83 13.85; O71 -1.67 6.89 15.53; O89 1.42 8.90 15.11; Ti100 -0.29 8.16 15.24; O115 -0.79 9.41 16.76; H116 -0.80 10.37 16.67; Mo118 0.13 8.86 18.52; F119 1.49 7.82 19.18; F120 1.65 9.67 17.66; F121 0.43 7.47 17.12; F122 -0.14 9.03 20.33; F123 -1.40 7.88 18.65; F124 -0.27 10.65 18.71"}, "reactions": [{"sort": "exchange of its F with the face's O–H", "equation": "O–H* + MoF₆ → O–MoF₅* + HF, with that O pulled off the face in the product's settled form", "reacting_bonds": {"where_the_path's_search_began": "at an OH bonded to two Ti, with the proton of a neighbour, an OH bonded to one Ti", "bonds_to_form": ["H111–F120", "Mo118–O112"], "bonds_to_break": ["O81–H111"], "pairs_that_the_search_drew_together": ["H113–O81"], "bonds_free_to_break_or_stay": ["Mo118–F120", "O112–H113"]}, "outcome": "One saddle was found on the path. The product has a lower form, which a learned potential found and DFT relaxed, and the way to it wasn't calculated.", "doubts": ["Some of these results are doubtful; see the notes after them."], "values": [{"quantity": "barrier, from the bound molecule to the highest saddle", "eV": {"r²SCAN+rVV10": 0.67, "HSE06-D3(BJ)": 0.65, "optB88-vdW": 0.61, "rev-vdW-DF2": 0.6, "ωB97M-V": 0.64}, "agreement": "The slab's 5 methods with dispersion span 0.07 eV, or 10% of r²SCAN+rVV10's value."}, {"quantity": "energy of the highest saddle, from the reactants apart", "eV": {"r²SCAN+rVV10": -0.39, "HSE06-D3(BJ)": -0.21, "optB88-vdW": -0.16, "rev-vdW-DF2": -0.02, "ωB97M-V": -0.33}, "agreement": "The slab's 5 methods with dispersion agree on the sign, and span 0.37 eV, or 95% of r²SCAN+rVV10's value."}, {"quantity": "reaction energy with all the products on the surface, from the reactants apart", "eV": {"r²SCAN+rVV10": -0.42, "HSE06-D3(BJ)": -0.37, "optB88-vdW": -0.27, "rev-vdW-DF2": -0.12, "ωB97M-V": -0.47}, "agreement": "The slab's 5 methods with dispersion agree on the sign, and span 0.35 eV, or 83% of r²SCAN+rVV10's value."}, {"quantity": "reaction energy with the by-product in the gas, from the reactants apart", "eV": {"r²SCAN+rVV10": 0.04, "HSE06-D3(BJ)": 0.01, "optB88-vdW": 0.12, "rev-vdW-DF2": 0.22, "ωB97M-V": -0.05}, "agreement": "The slab's 5 methods with dispersion disagree on the sign, and span 0.27 eV, about a value near zero."}, {"quantity": "the same, with the product in its settled form", "eV": {"r²SCAN+rVV10": -0.77, "HSE06-D3(BJ)": -1.0, "optB88-vdW": -0.68, "rev-vdW-DF2": -0.58, "ωB97M-V": -1.07}, "agreement": "The slab's 5 methods with dispersion agree on the sign, and span 0.49 eV, or 64% of r²SCAN+rVV10's value."}, {"quantity": "desorption energy of the by-product, which includes the surface's relaxation afterwards, with no barrier searched for", "eV": {"r²SCAN+rVV10": 0.47, "HSE06-D3(BJ)": 0.39, "optB88-vdW": 0.39, "rev-vdW-DF2": 0.35, "ωB97M-V": 0.42}, "agreement": "The slab's 5 methods with dispersion agree on the sign, and span 0.12 eV, or 26% of r²SCAN+rVV10's value."}], "states": [{"state": "the path's start", "is": "a minimum", "energy_eV": -0.81, "lengths_Å": {"H111–F120": 2.8, "Mo118–O112": 1.85, "O81–H111": 0.97, "H113–O81": 1.01, "Mo118–F120": 1.88, "O112–H113": 1.53}, "bonded_neighbours_Å": {"O81": "H111 0.97, H113 1.01, Ti73 2.05", "H111": "O81 0.97", "O112": "Mo118 1.85, Ti49 2.17, Ti28 2.22", "H113": "O81 1.01", "Mo118": "F124 1.83, F122 1.83, F119 1.84, F120 1.88, F123 2.09, F121 2.11, O112 1.85", "F120": "Mo118 1.88"}, "bader_charges_e": {"O81": -1.22, "H111": 0.63, "O112": -1.09, "H113": 0.66, "Mo118": 3.13, "F120": -0.58, "sum over the atoms from the gas": -0.4}, "gap_eV": {"r²SCAN+rVV10": 2.7, "HSE06-D3(BJ)": 3.69}, "dipole_e_Å": -0.36, "other_bonds_since_the_reactants": "O15–Ti73, Ti28–F121 and Ti49–F123 formed"}, {"state": "the saddle", "is": "a saddle", "energy_eV": -0.39, "lengths_Å": {"H111–F120": 0.99, "Mo118–O112": 1.75, "O81–H111": 1.49, "H113–O81": 0.98, "Mo118–F120": 2.48, "O112–H113": 2.19}, "angles_deg": {"O81–H111–F120": 166, "Mo118–F120–H111": 108, "F120–Mo118–O112": 70, "H113–O112–Mo118": 131}, "imaginary_wavenumber_per_cm": 33, "bonded_neighbours_Å": {"O81": "H113 0.98, Ti73 1.85", "H111": "F120 0.99", "O112": "Mo118 1.75, Ti28 2.24, Ti49 2.28", "H113": "O81 0.98", "Mo118": "O112 1.75, F122 1.81, F124 1.81, F119 1.83, F121 2.03, F123 2.05, F120 2.48", "F120": "H111 0.99, Mo118 2.48"}, "bader_charges_e": {"O81": -1.16, "H111": 0.73, "O112": -0.95, "H113": 0.61, "Mo118": 3.1, "F120": -0.74}, "gap_eV": {"r²SCAN+rVV10": 1.68, "HSE06-D3(BJ)": 2.64}, "dipole_e_Å": 0.03, "other_bonds_since_the_reactants": "Ti28–F121 and Ti49–F123 formed"}, {"state": "the path's end", "is": "a minimum", "energy_eV": -0.42, "lengths_Å": {"H111–F120": 0.95, "Mo118–O112": 1.73, "O81–H111": 1.65, "H113–O81": 0.98, "Mo118–F120": 3.24, "O112–H113": 2.17}, "bonded_neighbours_Å": {"O81": "H113 0.98, Ti73 1.82", "H111": "F120 0.95", "O112": "Mo118 1.73, Ti28 2.31, Ti49 2.43", "H113": "O81 0.98", "Mo118": "O112 1.73, F122 1.80, F124 1.81, F119 1.84, F121 1.99, F123 2.01", "F120": "H111 0.95"}, "bader_charges_e": {"O81": -1.15, "H111": 0.73, "O112": -0.92, "H113": 0.62, "Mo118": 3.1, "F120": -0.77}, "gap_eV": {"r²SCAN+rVV10": 1.65, "HSE06-D3(BJ)": 2.63}, "dipole_e_Å": 0.01, "other_bonds_since_the_reactants": "Ti28–F121 and Ti49–F123 formed, and Ti49–O112 parted"}, {"state": "the surface after the step", "is": "a minimum", "lengths_Å": {"Mo118–O112": 1.74, "H113–O81": 0.97, "O112–H113": 2.15}, "bonded_neighbours_Å": {"O81": "H113 0.97, Ti73 1.78", "O112": "Mo118 1.74, Ti49 2.32, Ti28 2.40", "H113": "O81 0.97", "Mo118": "O112 1.74, F122 1.82, F124 1.82, F119 1.84, F123 1.96, F121 1.96"}, "bader_charges_e": {"O81": -1.1, "O112": -0.94, "H113": 0.62, "Mo118": 3.11}, "gap_eV": {"r²SCAN+rVV10": 1.54, "HSE06-D3(BJ)": 2.51}, "band_edges_from_the_vacuum_eV": {"r²SCAN+rVV10": {"highest_filled": -7.94, "lowest_empty": -6.39}, "HSE06-D3(BJ)": {"highest_filled": -8.67, "lowest_empty": -6.16}}, "dipole_e_Å": 0.19, "other_bonds_since_the_reactants": "Ti28–F121 and Ti49–F123 formed"}, {"state": "the leaving gas", "is": "a molecule of HF", "lengths_Å": {"H111–F120": 0.92}, "bonded_neighbours_Å": {"H111": "F120 0.92", "F120": "H111 0.92"}, "bader_charges_e": {"H111": 0.72, "F120": -0.72}, "homo_lumo_gap_eV": {"r²SCAN+rVV10": 9.74, "HSE06-D3(BJ)": 10.74}}, {"state": "the settled product", "bonded_neighbours_Å": {"O81": "H113 0.97, Ti73 1.83", "O112": "Mo118 1.65", "H113": "O81 0.97", "Mo118": "O112 1.65, F122 1.82, F124 1.83, F121 1.86, F123 1.95, F119 2.21"}, "bader_charges_e": {"O81": -1.17, "O112": -0.67, "H113": 0.62, "Mo118": 3.04}, "gap_eV": {"r²SCAN+rVV10": 1.98, "HSE06-D3(BJ)": 3.03}, "dipole_e_Å": 0.2}], "positions_Å": {"the saddle": "Ti28 2.68 9.91 15.63; Ti49 2.52 13.26 16.00; Ti73 5.38 10.78 13.88; O81 5.87 11.30 15.59; H111 5.90 10.84 17.01; O112 3.71 11.50 16.85; H113 5.49 12.18 15.76; Mo118 3.43 11.21 18.55; F119 2.09 11.29 19.79; F120 5.79 10.74 17.98; F121 2.02 10.03 17.68; F122 3.98 9.63 19.24; F123 2.40 12.91 18.06; F124 4.47 12.34 19.49", "the surface after the step": "Ti28 2.69 9.92 15.60; Ti49 2.53 13.28 15.98; Ti73 5.38 10.78 13.86; O81 5.80 11.16 15.54; O112 3.69 11.56 17.03; H113 5.50 11.98 15.96; Mo118 3.12 11.28 18.65; F119 1.78 11.17 19.91; F121 1.96 9.99 17.74; F122 4.13 9.89 19.22; F123 2.03 12.82 18.12; F124 4.17 12.43 19.60"}, "notes_on_the_results": {"doubts": ["Its top has no imaginary vibration among the atoms that were moved, so it's very flat, or needs more of the face to move."]}}, {"sort": "scission of its Mo–F bond", "equation": "MoF₆ → MoF₅* + F*", "reacting_bonds": {"where_the_path's_search_began": "with the molecule's Mo brought to an O atom bonded to two Ti, and its F to a Ti atom bonded to five O, across the bond between those", "bonds_to_form": ["Mo118–O71", "F119–Ti100"], "bonds_to_break": ["Mo118–F119"], "bonds_free_to_break_or_stay": ["O71–Ti100"]}, "outcome": "One saddle was found on the path. Another proposed path has a saddle 0.56 eV lower in r²SCAN+rVV10, but was passed over, as its product was poorer or its other stages higher or not found. The product has a lower form, which a learned potential found and DFT relaxed, and the way to it wasn't calculated. The reaction energy is that form's.", "values": [{"quantity": "barrier, from the bound molecule to the highest saddle", "eV": {"r²SCAN+rVV10": 0.56, "HSE06-D3(BJ)": 0.43, "optB88-vdW": 0.42, "rev-vdW-DF2": 0.45, "ωB97M-V": 0.56}, "agreement": "The slab's 5 methods with dispersion span 0.14 eV, or 25% of r²SCAN+rVV10's value."}, {"quantity": "energy of the highest saddle, from the reactants apart", "eV": {"r²SCAN+rVV10": -0.49, "HSE06-D3(BJ)": -0.44, "optB88-vdW": -0.35, "rev-vdW-DF2": -0.17, "ωB97M-V": -0.42}, "agreement": "The slab's 5 methods with dispersion agree on the sign, and span 0.32 eV, or 65% of r²SCAN+rVV10's value."}, {"quantity": "reaction energy with all the products on the surface, from the reactants apart", "eV": {"r²SCAN+rVV10": -1.3, "HSE06-D3(BJ)": -1.44, "optB88-vdW": -1.18, "rev-vdW-DF2": -1.0, "ωB97M-V": -1.31}, "agreement": "The slab's 5 methods with dispersion agree on the sign, and span 0.44 eV, or 34% of r²SCAN+rVV10's value."}], "states": [{"state": "the saddle", "is": "a saddle", "energy_eV": -0.49, "lengths_Å": {"Mo118–O71": 1.88, "F119–Ti100": 1.86, "Mo118–F119": 2.64, "O71–Ti100": 2.34}, "angles_deg": {"F119–Mo118–O71": 63, "Ti100–O71–Mo118": 110, "Mo118–F119–Ti100": 99, "O71–Ti100–F119": 71}, "imaginary_wavenumber_per_cm": 90, "bonded_neighbours_Å": {"O71": "Mo118 1.88, Ti43 1.90, Ti100 2.34", "Ti100": "O115 1.79, O89 1.79, O11 1.93, O50 2.18, O71 2.34, F119 1.86", "Mo118": "F123 1.82, F121 1.84, F120 1.85, F124 1.87, F122 1.87, O71 1.88", "F119": "Ti100 1.86"}, "bader_charges_e": {"O71": -1.09, "Ti100": 2.36, "Mo118": 3.17, "F119": -0.69, "sum over the atoms from the gas": -0.32}, "gap_eV": {"r²SCAN+rVV10": 1.98, "HSE06-D3(BJ)": 2.96}, "dipole_e_Å": -0.03}, {"state": "the settled product", "bonded_neighbours_Å": {"O71": "Mo118 1.76, Ti43 2.01", "Ti100": "O115 1.77, O11 1.80, O89 1.81, O50 2.09, F119 1.98", "Mo118": "O71 1.76, F124 1.85, F121 1.85, F120 1.87, F122 1.87, F123 1.88", "F119": "Ti43 1.97, Ti100 1.98"}, "bader_charges_e": {"O71": -0.95, "Ti100": 2.33, "Mo118": 3.15, "F119": -0.73}, "gap_eV": {"r²SCAN+rVV10": 2.83, "HSE06-D3(BJ)": 3.85}, "dipole_e_Å": -0.33}]}], "rates": {"about": "Rates are by transition-state theory, from each named method's energies on r²SCAN+rVV10's structures, with a value for each temperature. The spread is the range of the methods' logarithms. rev-vdW-DF2 and optB88-vdW are close kin, so their agreement shows little. Gases are ideal, with their translation, rigid rotation, symmetry number and spin. Calculated vibrations are r²SCAN+rVV10's harmonic ones, of the whole molecule and of the surface's light atoms that it engages. A small imaginary one counts as real, and any under 50 cm⁻¹ is raised to that. Estimated vibrations come from a rule of ours, which turns a gas's rigid motions into soft vibrations and is fitted to calculated ones, so their prefactors are only typical ones. On 919 calculated states, most of them outside that fit, it misses the free energy's thermal part by 12% on average (about 13-fold in a rate at 280 °C), and by far more with bulky ligands, so it's shifted to match a like calculated state where there is one. Every site is taken to cover 0.2 nm², to match the calculated one, to ignore its neighbours and to trap each molecule that strikes it while it's empty. Desorption follows from that by detailed balance. “At once” marks a constant over kT/h, about 10¹³ s⁻¹, where this theory fails and no spread is given. A reaction's rate is how fast an unreacted site is converted for good, if that were its only reaction. A product can fall back until its by-product leaves, or until a further step uses it up, which is assumed to take a second. Only the time that a site spends unreacted is counted, so a rate can exceed that step's. The rate includes the wait for a molecule, so it can't exceed the collisions, and methods that all reach that limit may still differ on the barrier. Tunnelling, other conformers and a weakly bound molecule's free gliding are left out, so the spread isn't the whole error. These are single steps on an ideal face, and not rates of growth.", "celsius": [150, 250, 350, 450], "gas_pressure_Pa": 10, "log10_collisions_with_a_site_per_second": [4.2, 4.2, 4.2, 4.1], "the_whole_molecule": {"vibrations": "calculated", "entropy_of_adsorption_J_per_mol_K_at_250_C_and_1_bar": -195, "desorption": {"log10_prefactor_per_second_at_250_C": 18.2, "arrhenius_activation_energy_eV_at_250_C": {"r²SCAN+rVV10": 0.93, "optB88-vdW": 0.65, "HSE06-D3(BJ)": 0.74, "ωB97M-V": 0.84}, "log10_rate_constant_per_second": {"r²SCAN+rVV10": [7.1, 9.2, 10.7, 11.7], "rev-vdW-DF2": [12.3, "at once", "at once", "at once"], "optB88-vdW": [10.5, 11.9, 12.9, "at once"], "HSE06-D3(BJ)": [9.4, 11.1, 12.2, 13.0], "ωB97M-V": [8.1, 10.0, 11.3, 12.2], "spread": [5.2, null, null, null]}}, "log10_share_of_sites_taken_if_it_did_not_react": {"r²SCAN+rVV10": [-2.9, -5.0, -6.5, -7.5], "rev-vdW-DF2": [-8.1, -9.3, -10.0, -10.6], "optB88-vdW": [-6.2, -7.7, -8.8, -9.5], "HSE06-D3(BJ)": [-5.1, -6.9, -8.0, -8.9], "ωB97M-V": [-3.9, -5.8, -7.2, -8.1], "spread": [5.2, 4.3, 3.5, 3.1]}}, "reactions": [{"equation": "O–H* + MoF₆ → O–MoF₅* + HF, with that O pulled off the face in the product's settled form", "vibrations": "calculated and estimated", "over_its_transition_state_from_the_bound_molecule": {"log10_prefactor_per_second_at_250_C": 14.1, "arrhenius_activation_energy_eV_at_250_C": {"r²SCAN+rVV10": 0.59, "rev-vdW-DF2": 0.52, "optB88-vdW": 0.53, "HSE06-D3(BJ)": 0.58, "ωB97M-V": 0.57}, "log10_rate_constant_per_second": {"r²SCAN+rVV10": [7.1, 8.4, 9.4, 10.0], "rev-vdW-DF2": [8.0, 9.1, 9.9, 10.5], "optB88-vdW": [7.8, 9.0, 9.8, 10.4], "HSE06-D3(BJ)": [7.3, 8.6, 9.5, 10.1], "ωB97M-V": [7.4, 8.7, 9.6, 10.2], "spread": [0.9, 0.7, 0.5, 0.5]}}, "log10_reverse_rate_constant_per_second": {"r²SCAN+rVV10": [11.9, 11.9, 11.8, 11.8], "rev-vdW-DF2": [11.1, 11.2, 11.3, 11.4], "optB88-vdW": [11.0, 11.2, 11.3, 11.3], "HSE06-D3(BJ)": [10.4, 10.6, 10.8, 11.0], "ωB97M-V": [10.6, 10.9, 11.0, 11.1], "spread": [1.5, 1.3, 1.0, 0.8]}, "desorption_of_its_by_product": {"log10_prefactor_per_second_at_250_C": 15.5, "arrhenius_activation_energy_eV_at_250_C": {"r²SCAN+rVV10": 0.38, "optB88-vdW": 0.3, "HSE06-D3(BJ)": 0.3, "ωB97M-V": 0.33}, "log10_rate_constant_per_second": {"r²SCAN+rVV10": [11.1, 11.9, 12.5, 12.9], "rev-vdW-DF2": [12.5, "at once", "at once", "at once"], "optB88-vdW": [12.0, 12.7, "at once", "at once"], "HSE06-D3(BJ)": [12.0, 12.7, "at once", "at once"], "ωB97M-V": [11.6, 12.4, 12.9, "at once"], "spread": [1.4, null, null, null]}}, "log10_chance_that_a_colliding_molecule_reacts_before_it_leaves": {"r²SCAN+rVV10": [-0.9, -1.1, -1.4, -1.7], "rev-vdW-DF2": [-4.4, -4.3, -4.3, -4.2], "optB88-vdW": [-2.7, -3.0, -3.1, -3.2], "HSE06-D3(BJ)": [-2.1, -2.5, -2.7, -2.9], "ωB97M-V": [-0.8, -1.4, -1.8, -2.1], "spread": [3.6, 3.2, 2.9, 2.5]}, "log10_rate_per_site_per_second_if_it_were_the_only_reaction": {"r²SCAN+rVV10": [3.3, 3.1, 2.7, 2.4], "rev-vdW-DF2": [-0.1, -0.1, -0.1, -0.1], "optB88-vdW": [1.5, 1.2, 1.1, 0.9], "HSE06-D3(BJ)": [2.1, 1.7, 1.4, 1.3], "ωB97M-V": [3.4, 2.8, 2.4, 2.1], "spread": [3.5, 3.2, 2.8, 2.5]}}, {"equation": "MoF₆ → MoF₅* + F*", "note": "By r²SCAN+rVV10 at 150 °C its product mostly falls back, so its rate rests on the assumed further step, and would be higher if that is quicker.", "vibrations": "calculated", "over_its_transition_state_from_the_bound_molecule": {"log10_prefactor_per_second_at_250_C": 14.1, "log10_rate_constant_per_second": {"r²SCAN+rVV10": [7.8, 9.0, 9.8, 10.4], "rev-vdW-DF2": [9.1, 10.0, 10.7, 11.2], "optB88-vdW": [9.4, 10.3, 10.9, 11.4], "HSE06-D3(BJ)": [9.3, 10.3, 10.9, 11.3], "ωB97M-V": [7.8, 9.0, 9.8, 10.4], "spread": [1.6, 1.3, 1.1, 1.0]}}, "log10_rate_per_site_per_second_if_it_were_the_only_reaction": {"r²SCAN+rVV10": [2.2, -0.6, -2.5, -3.8], "rev-vdW-DF2": [-1.4, -3.5, -4.9, -5.9], "optB88-vdW": [0.7, -1.8, -3.5, -4.7], "HSE06-D3(BJ)": [3.6, 0.7, -1.4, -2.9], "ωB97M-V": [2.3, -0.5, -2.4, -3.8], "spread": [5.0, 4.2, 3.5, 3.0]}}]}, "notes_on_the_results": {"doubts": ["This is one patch of 1.5 nm² of one glass, whose sites differ from each other and from other patches'. It has a hollow about 5 Å deep. In r²SCAN+rVV10 its three water molecules gain 1.35, 1.05 and 0.44 eV in turn, so the last is too weakly bound to stay even in moist air, and the second would probably desorb in a hot, dry reactor."]}, "run_times": ["placing of the adsorbate's starts, by geometry alone: 3 s on 4 vCPUs (AMD EPYC).", "relaxations with a learned potential, and not DFT, 2 runs (124 atoms): 3 to 76 s each on one shared H100.", "anneals by molecular dynamics, and relaxations with a learned potential, and not DFT, 3 runs (122 to 124 atoms): 43 to 65 s each on one shared H100.", "search for poses with the learned potential PET-MAD-S 1.6.0 and D3 (124 atoms): 1,252 s on 16 vCPUs (AMD EPYC).", "r²SCAN+rVV10 relaxation, with the learned potential PET-MAD choosing the steps, 14 runs (117 to 124 atoms): 44 to 194 s each on 16 vCPUs (AMD EPYC, Intel Xeon).", "r²SCAN+rVV10 single point, with a search for lower electronic states, 14 runs (117 to 124 atoms): 92 to 174 s each on 16 vCPUs (AMD EPYC, Intel Xeon).", "r²SCAN+rVV10 relaxation of a molecule in the DFT code, with the learned potential PET-MAD choosing the steps, 2 runs (2 to 7 atoms): 13 to 32 s each on 8 vCPUs (AMD EPYC).", "r²SCAN+rVV10 single point of a molecule in the DFT code, with a search for lower electronic states, 2 runs (2 to 7 atoms): 15 to 32 s each on 8 vCPUs (AMD EPYC).", "search for the step's paths with the learned potential PET-MAD and D3(BJ), 2 runs (124 atoms): 3,999 to 4,376 s each on 16 vCPUs (AMD EPYC).", "first guesses at the step's saddles with the learned potential PET-MAD and D3(BJ), 2 runs (124 atoms): 460 to 528 s each on 16 vCPUs (AMD EPYC).", "searches for saddles and their ends with a learned potential, and not DFT, 6 runs (124 atoms): 35 to 455 s each on one shared H100.", "turning groups about their bonds, with no energies, 2 runs: 1 s each on 4 vCPUs (AMD EPYC).", "checks of the proposed structures with the learned potential PET-MAD and D3(BJ), 2 runs (124 atoms): 265 to 2,448 s each on 8 vCPUs (AMD EPYC).", "r²SCAN+rVV10 search for saddles and their ends in the DFT code, with the learned potential PET-MAD choosing the steps, 4 runs (124 atoms): 421 to 2,173 s each on 16 vCPUs (AMD EPYC).", "rev-vdW-DF2 single point, with a search for lower electronic states, 4 runs (117 to 124 atoms): 56 to 115 s each on 16 vCPUs (AMD EPYC, Intel Xeon).", "optB88-vdW single point, with a search for lower electronic states, 4 runs (117 to 124 atoms): 55 to 81 s each on 16 vCPUs (AMD EPYC).", "HSE06-D3(BJ) single point, with a search for lower electronic states, 4 runs (117 to 124 atoms): 19 to 24 s each on one H200.", "ωB97M-V single point, with a search for lower electronic states, 3 runs (117 to 124 atoms): 49 to 53 s each on one H200.", "rev-vdW-DF2 single point of a molecule in the DFT code, with a search for lower electronic states, 2 runs (2 to 7 atoms): 14 to 16 s each on 8 vCPUs (AMD EPYC).", "optB88-vdW single point of a molecule in the DFT code, with a search for lower electronic states, 2 runs (2 to 7 atoms): 13 to 19 s each on 8 vCPUs (AMD EPYC).", "HSE06-D3(BJ) single point of a molecule in the DFT code, with a search for lower electronic states (7 atoms): 9 s on one H200.", "ωB97M-V single point of a molecule in the DFT code, with a search for lower electronic states (7 atoms): 13 s on one H200.", "rev-vdW-DF2 single points on 3 structures in the DFT code, with a search for lower electronic states (124 atoms): 176 s on 16 vCPUs (AMD EPYC).", "optB88-vdW single points on 3 structures in the DFT code, with a search for lower electronic states (124 atoms): 173 s on 16 vCPUs (AMD EPYC).", "HSE06-D3(BJ) single points on 3 structures in the DFT code, with a search for lower electronic states (124 atoms): 58 s on one H200.", "ωB97M-V single points on 3 structures in the DFT code, with a search for lower electronic states (124 atoms): 137 s on one H200.", "HSE06-D3(BJ) single point of a molecule in the DFT code, with a search for lower electronic states (2 atoms): 14 s on 8 vCPUs (AMD EPYC).", "ωB97M-V single point of a molecule in the DFT code, with a search for lower electronic states (2 atoms): 40 s on 8 vCPUs (AMD EPYC).", "rev-vdW-DF2 single points on 4 structures in the DFT code, with a search for lower electronic states (124 atoms): 203 s on 16 vCPUs (AMD EPYC).", "optB88-vdW single points on 4 structures in the DFT code, with a search for lower electronic states (124 atoms): 291 s on 16 vCPUs (AMD EPYC).", "HSE06-D3(BJ) single points on 4 structures in the DFT code, with a search for lower electronic states (124 atoms): 89 s on one H200.", "ωB97M-V single points on 4 structures in the DFT code, with a search for lower electronic states (124 atoms): 199 s on one H200.", "r²SCAN+rVV10 force constants by finite differences in the DFT code, 10 runs (117 to 124 atoms): 199 to 1,930 s each on 16 vCPUs (AMD EPYC, Intel Xeon).", "r²SCAN+rVV10 force constants by finite differences in the DFT code, 2 runs (2 to 7 atoms): 114 to 161 s each on 8 vCPUs (AMD EPYC, Intel Xeon).", "ωB97M-V single point, with a search for lower electronic states (124 atoms): 51 s on one H100."]}